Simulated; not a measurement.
{"formula": "Co2RhPt3", "space_group": "Cmmm", "property": "magnetic ground state among collinear orders", "method": {"name": "r²SCAN", "program": "dft", "known_error": "On metals of V to Ni other than oxides and halides in our tests, it told rightly whether a magnet has a net moment or is an antiferromagnet in 82 of 96, made strong magnets' net moments 14% too large on average, and gave moments to 13 of 22 that have no magnetic order. Its competing phases and elements may have used any of our builds. Put on one zero, their energies agreed within 0.13 meV per atom in nine of ten, but about one magnetic run in fifty ended in another state."}, "notes": ["The moments are spins alone, and a site's is that within a sphere whose radius is about 0.4 of its atom's shortest bond.", "A label such as Co1 counts that element's sites, in the structure's order.", "The values with spin–orbit coupling rest on a further run, with no atom moved and the spins started along c. All the others leave it out.", "Moments that are too large can reverse the polarisation's sign, as they do in iron.", "r²SCAN puts the magnetic metals Cr, Fe and Co too low in energy beside many of their compounds, so one that has been made can seem unstable, most of all where that element is among its competing phases.", "In our tests r²SCAN made most magnetic metals' net moments too large, a few by over half. A weak moment can be several times too large, and even a large one may not be real.", "The magnetic orders were compared without spin–orbit coupling, which is strong on Rh, and can change which is lowest."], "caution": "Some of these results are doubtful; see the notes after them.", "structure": {"cell": {"a": 3.811, "b": 11.386, "c": 7.655}, "sites": [["Co", "2a", 0, 0, 0], ["Co", "2d", 0, 0, 0.5], ["Co", "4i", 0, 0.3318, 0], ["Rh", "4j", 0, 0.3353, 0.5], ["Pt", "4l", 0, 0.5, 0.2412], ["Pt", "8n", 0, 0.1657, 0.2409]], "relaxed_in": "r²SCAN", "starting_structure": "a calculated one from the Alexandria database"}, "values": {"magnetic_order": "ferromagnetic", "kind_of_order_is_decided_in_this_method": true, "net_moment_μB_per_formula_unit": 6.4, "magnetisation_T": 0.9, "site_moments_μB": {"Co1": 2.25, "Co2": 2.32, "Co3": 2.21, "Rh": 0.98, "Pt1": 0.41, "Pt2": 0.42}, "spin_polarisation_at_fermi_level_percent": -45, "with_spin_orbit": {"sizes_of_spin_moments_μB": {"Co": {"from": 2.19, "to": 2.31}, "Rh": 0.95, "Pt": 0.41}, "net_spin_moment_μB_per_formula_unit": 6.32}, "without_it_on_the_same_k_points": {"sizes_of_spin_moments_μB": {"Co": {"from": 2.21, "to": 2.32}, "Rh": 1.0, "Pt": 0.42}, "net_spin_moment_μB_per_formula_unit": 6.45}, "list_of_orders": [{"order": "parallel spins", "energy_meV_per_magnetic_atom": 0}, {"order": "spins opposed in none of the Co3–Co3 pairs at 2.67 Å, none of the Co1–Co3 pairs at 2.70 Å and half of the Co1–Co2 pairs at 3.83 Å (0.8 μB on Rh)", "energy_meV_per_magnetic_atom": 38}, {"order": "spins opposed in none of the Co3–Co3 pairs at 2.67 Å, none of the Co1–Co3 pairs at 2.70 Å and all of the Co1–Co2 pairs at 3.83 Å (0.6 μB on Rh)", "energy_meV_per_magnetic_atom": 64}, {"order": "spins opposed in all of the Co3–Co3 pairs at 2.67 Å, none of the Co1–Co3 pairs at 2.70 Å and all of the Co1–Co2 pairs at 3.83 Å (0.6 μB on Rh)", "energy_meV_per_magnetic_atom": 119}]}, "ground_state": {"method": "r²SCAN", "program": "dft", "energy_above_hull_meV_per_atom": 11}, "notes_on_the_results": {"notes": ["By their coarse meshes of k-points, the list's energies can be several meV off.", "The polarisation is averaged over about 0.1 eV, and is negative since it favours the minority spin.", "This is the lowest state found from 37 collinear starts. The list's distances and energies, per Co, are from rougher runs with fewer k-points, on the structure relaxed from parallel spins. With the two compared states relaxed and with the full k-points, the best other state lies 35 meV per Co higher. The list leaves out further states, from +79 up."]}}